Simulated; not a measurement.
{"formula": "Zr4GeC2Bi", "space_group": "P-6m2", "property": "optical response and colour of a metal", "method": {"name": "r²SCAN", "program": "dft", "known_error": "In our tests on 21 metals, its reflectance near 633 nm missed the measured one by 4 percentage points in the median, but by 19 to 28 in copper, TiN and AuAl₂, and in an earlier test by 38 in VN."}, "notes": ["The spectrum is that of independent particles, without local fields or spin–orbit coupling. The free electrons' damping isn't calculated, but taken as 0.1 eV. The transitions between bands are smeared by 0.1 eV, and their lifetimes, which would smooth peaks and dips, are left out.", "A reflectance is a flat surface's at normal incidence, and the colour is that of its mirror reflection in daylight. They and ε are means over polarisations. The film is free-standing and has that mean ε, and the sunlight is AM1.5G. The sphere is far smaller than the wavelength, and a value for a range is a mean over photon energy.", "The lowest plasmon is taken as the first energy at which ε₁ rises through zero with an ε₂ under 2, or under 5 if that zero is sharp. The strongest peak of energy loss can lie far higher. Over 8 eV ε₁ often grazes zero, so the plasmon can be many eV wide, and another zero could have counted. Its energy hasn't been tested against measurement."], "structure": {"cell": {"a": 3.403, "c": 14.095}, "sites": [["Zr", "2g", 0, 0, 0.3263], ["Zr", "2h", "1/3", "2/3", 0.1506], ["Ge", "1a", 0, 0, 0], ["C", "2i", "2/3", "1/3", 0.2395], ["Bi", "1d", "1/3", "2/3", 0.5]], "relaxed_in": "r²SCAN", "starting_structure": "a calculated one from the Open Quantum Materials Database"}, "values": {"unscreened_plasma_energy_of_free_electrons_eV": 5.05, "least_unscreened_plasma_energy_over_polarisations_eV": 2.69, "polarisation_of_plasmon_and_onset": "across c", "lowest_plasmon_eV": 18.28, "interband_onset_eV": null, "reflectance_percent": {"450 nm": 46, "550 nm": 52, "633 nm": 51, "650 nm": 51}, "permittivity_at_633_nm": {"ε1": 0.13, "ε2": 16}, "interband_ε2": {"0.5 eV": 49, "0.75 eV": 34, "1 eV": 30, "1.25 eV": 25, "1.5 eV": 19, "2 eV": 15, "3 eV": 12, "5 eV": 9.7}, "colour_CIELAB": {"L*": 77, "a*": -3, "b*": 5, "C*": 6}, "sunlight_absorbed_by_an_opaque_piece_percent": 42, "daylight_through_a_10_nm_film_percent": 27, "width_of_hyperbolic_range_eV": 0.0, "absorption_of_a_small_sphere_in_water_um2_per_um3": {"400 to 700 nm": 16, "700 to 1350 nm": 6.2}, "mean_interband_ε2_from_800_to_2500_nm": 30}, "ground_state": {"method": "r²SCAN", "program": "dft", "energy_above_hull_meV_per_atom": 72, "magnetic_order": "none"}, "notes_on_the_results": {"notes": ["The free electrons' plasma energy is 5.05 eV (5.9 across c and 2.7 along c). The plasmon is given for light polarised across c, where the crystal conducts best. That polarisation's ε₁ first rises through zero at 3.20 eV, but with an ε₂ of 11 that is too damped to count as a plasmon. The lowest zero that is sharp, or has little loss, is the plasmon at 18.28 eV.", "For light polarised across c, the ε₂ of the transitions between bands is already over 1 at 0.3 eV, the lowest energy that is looked at, so no onset is given. A clear window, in which it stays under 1 just above the plasmon, is looked for only where the plasmon lies under 5 eV.", "At 633 nm, by axis, ε is −4.2 + 18i across c and 8.8 + 12i along c. Depending on the polarisation, it reflects 57% across c and 39% along c, a contrast of 18 points.", "The absorption of a small sphere of it in water has no strong, clear peak between 0.5 and 5 eV, but rises to 52 μm² per μm³ by 5 eV. The sphere's plasmon needs ε₁ near −3.5 and a small ε₂.", "From 1.53 eV to 3.20 eV, ε₁ is negative for one polarisation and positive for another, and that is the widest of several such stretches. But to count as hyperbolic it has to be larger in size than ε₂ in both, and no such range is 0.05 eV wide. Within that stretch it comes nearest at 2.40 eV, where ε is −4.8 + 15i across c and 5.0 + 15i along c."]}, "run_times": {"this_property": ["r²SCAN single point with independent-particle optics (8 atoms, 507 k-points, 107 bands, k·p interpolation between the k-points): 46 s on 4 vCPUs (AMD EPYC)."]}}